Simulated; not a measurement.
{"formula": "BeSiAsP", "space_group": "I2_12_12_1", "property": "large polarons", "method": {"name": "r²SCAN, by Fröhlich's model and Feynman's solution of it, from the band masses, the Born charges and the vibrations at Γ", "program": "dft", "known_error": "In our tests on six simple semiconductors and halides, the electrons' coupling lay within 20% of the value that follows from measurements in five (listed by Devreese, arXiv:cond-mat/0004497) and was half of it in CuCl (whose measured phonon we took from memory), and holes, edges of d or f bands and compounds of Pb, Bi or Po weren't tested."}, "notes": ["Spin–orbit coupling is left out. Where an edge is made of the levels of As, other than s levels, it can change that carrier's mass severalfold, and the other values change with the mass.", "Masses are in electron masses, at the polar phonons' energy from each band edge, and α is the Fröhlich coupling. The model leaves out short-range forces, which can trap a carrier whatever its α.", "Here k is in the reciprocal vectors of the cell that is given.", "The remaining notes are on the crystal's structure and ground state.", "The gap in r²SCAN is typically 20 to 30% too narrow, by our tests."], "caution": "Some of these results are doubtful; see the notes after them.", "values": {"electron_frohlich_coupling": 0.107, "electron_polaron_binding_meV": 6.4, "electron_polaron_mass_m_e": 0.36, "hole_frohlich_coupling": 0.126, "hole_polaron_binding_meV": 7.6, "hole_polaron_mass_m_e": 0.5, "mean_longitudinal_polar_phonon_meV": 60}, "structure": {"cell": {"a": 5.221, "b": 5.233, "c": 10.416}, "sites": [["Be", "4c", 0, 0.25, 0.119], ["Si", "4c", 0, 0.25, 0.6213], ["As", "4a", 0.7692, 0, 0.25], ["P", "4b", 0.25, 0.0107, 0]], "relaxed_in": "r²SCAN", "starting_structure": "a calculated one from the Open Quantum Materials Database"}, "ground_state": {"method": "r²SCAN", "program": "dft", "energy_above_hull_meV_per_atom": 8, "magnetic_order": "none"}, "notes_on_the_results": {"notes": ["ε∞ is 9.16 and ε₀ is 10.2, and 1/ε∞ − 1/ε₀, as a mean over directions, is 0.0116. The longitudinal polar modes that screen most lie between 37 and 72 meV.", "Electrons, at the zone-boundary point k = (0, 0, 1): the conductivity mass is 0.35, and α uses ⟨√m⟩² = 0.37. Summed over the polar modes, α is 0.11, and with a mean phonon of 60 meV the length √(ħ/2mω) is 13.0 Å. The polaron is bound by 6.4 meV, and its mass is 0.36. With the band's anisotropy, the coupling is taken to add to the polaron's mass as α = 0.12 would in a round band.", "Holes, at Γ: the conductivity mass is 0.49, and α uses ⟨√m⟩² = 0.51, over 3 bands. Summed over the polar modes, α is 0.13, and with a mean phonon of 60 meV the length √(ħ/2mω) is 11.2 Å. The polaron is bound by 7.6 meV, and its mass is 0.50. By direction and band, the masses run from about 0.14 to 1.7 or more, so one mass stands for them only roughly.", "With so narrow a calculated gap, ε∞ and a light band's mass can be far off, and the polarons' values with them."]}, "run_times": {"this_property": ["r²SCAN DFPT Γ-point phonons, permittivity and Born charges with their ground state (8 atoms, 144 k-points, 9×9×9 k-mesh for the density and further k-points of its own for the field's response): 36 s on 16 vCPUs (AMD EPYC).", "r²SCAN single point with band energies, 3 runs (8 atoms, 72 k-points): from 8 s (bands at 10 k-points) to 12 s (bands at 56 k-points) on 4 vCPUs (AMD EPYC), summing to 32 s.", "Together these used 12 vCPU-minutes."]}}